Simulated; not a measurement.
{"formula": "C12H8CuN4O2", "space_group": "P2_1", "property": "electric field gradients and quadrupole couplings", "method": {"name": "r²SCAN+rVV10", "program": "dft", "known_error": "In our tests on 74 crystals, none a known magnet or with a U, 83 quadrupole couplings lay typically 10% from the measured ones, but small ones can be far off, and in four salts with nearly degenerate d orbitals Fe's Mössbauer splittings were mostly 1.6 to 3 times too large."}, "notes": ["The gradients are for atoms at rest. Vzz is the tensor's principal value of largest size. A coupling is the size of eQVzz/h, for the isotope's tabulated quadrupole moment Q (Stone, IAEA, INDC(NDS)-0833, 2021). A site's number counts its element's sites in the structure's order.", "The gradients are those of the magnetic state, whose order, uneven filling of the orbitals or slight distortion can give a site a gradient or an asymmetry that the structure's symmetry forbids. Where it makes a site's atoms differ, the largest is given. An NQR line leaves out the hyperfine field of that order, which would split it.", "Our tests had no ²H, and no ¹⁴N in a molecule. Where water or a CH₃, NH₃ or NH₄ group turns, a measured coupling is an average, and can be far smaller.", "The remaining notes are on the crystal's structure and ground state.", "r²SCAN makes azides too stable beside N₂. So an azide can seem stable though the real one would release energy by giving off N₂.", "r²SCAN binds monovalent Cu in oxides too weakly against divalent Cu and the metal, by about 0.1 eV for each Cu atom in our test against measurement. So it makes Cu₂O unstable against CuO and Cu, though the real one is stable.", "Without a U, the gap in r²SCAN+rVV10 of a compound with moments on an open d shell can be several times too narrow.", "r²SCAN+rVV10 can choose the wrong magnetic order, or give one to a crystal that really has none."], "caution": "Some of these results are doubtful; see the notes after them.", "structure": {"cell": {"a": 8.358, "b": 6.27, "c": 11.516, "beta": 109.5}, "sites": [["Cu", "2a", 0.0126, -0.004, 0.0105], ["C", "2a", 0.1295, 0.2279, 0.8386], ["C", "2a", 0.1264, 0.0689, 0.6387], ["C", "2a", 0.1582, 0.081, 0.5281], ["C", "2a", 0.1721, 0.2364, 0.7229], ["C", "2a", 0.1688, 0.1762, 0.2772], ["C", "2a", 0.2399, 0.2595, 0.5007], ["C", "2a", 0.2533, 0.4153, 0.6964], ["C", "2a", 0.2765, 0.2719, 0.3843], ["C", "2a", 0.2878, 0.4253, 0.587], ["C", "2a", 0.3381, 0.2721, 0.1645], ["C", "2a", 0.4189, 0.3783, 0.3754], ["C", "2a", 0.4499, 0.3784, 0.2645], ["O", "2a", 0.1029, 0.047, 0.8763], ["O", "2a", 0.1222, 0.4053, 0.8886], ["N", "2a", 0.1531, 0.7319, 0.0542], ["N", "2a", 0.1982, 0.1757, 0.1703], ["N", "2a", 0.2894, 0.7326, 0.0388], ["N", "2a", 0.4207, 0.7326, 0.0283], ["H", "2a", 0.0664, 0.9292, 0.6611], ["H", "2a", 0.0519, 0.0996, 0.2759], ["H", "2a", 0.1224, 0.9485, 0.464], ["H", "2a", 0.2891, 0.5447, 0.7625], ["H", "2a", 0.3495, 0.5657, 0.5671], ["H", "2a", 0.3604, 0.2656, 0.0771], ["H", "2a", 0.4403, 0.9579, 0.7452], ["H", "2a", 0.5069, 0.4557, 0.4556]], "relaxed_in": "r²SCAN+rVV10", "starting_structure": "a measured one from the Crystallography Open Database"}, "values": {"sites": {"Cu": {"Vzz_1e21_V_per_m2": -14.7, "asymmetry": 0.13, "Vzz_axis": "at 88° to its shortest bond (to O)", "isotope": "63Cu", "quadrupole_coupling_size_MHz": 78.4, "highest_NQR_line_MHz": 39.3}, "C1": {"Vzz_1e21_V_per_m2": 3.55, "asymmetry": 0.47}, "C2": {"Vzz_1e21_V_per_m2": 3.32, "asymmetry": 0.05}, "C3": {"Vzz_1e21_V_per_m2": 2.73, "asymmetry": 0.17}, "C4": {"Vzz_1e21_V_per_m2": 2.41, "asymmetry": 0.5}, "C5": {"Vzz_1e21_V_per_m2": 2.96, "asymmetry": 0.67}, "C6": {"Vzz_1e21_V_per_m2": 2.76, "asymmetry": 0.4}, "C7": {"Vzz_1e21_V_per_m2": 3.42, "asymmetry": 0.08}, "C8": {"Vzz_1e21_V_per_m2": 2.63, "asymmetry": 0.35}, "C9": {"Vzz_1e21_V_per_m2": 2.81, "asymmetry": 0.17}, "C10": {"Vzz_1e21_V_per_m2": 3.29, "asymmetry": 0.75}, "C11": {"Vzz_1e21_V_per_m2": 3.49, "asymmetry": 0.15}, "C12": {"Vzz_1e21_V_per_m2": 3.16, "asymmetry": 0.03}, "O1": {"Vzz_1e21_V_per_m2": -10.2, "asymmetry": 0.96, "isotope": "17O", "quadrupole_coupling_size_MHz": 6.34, "highest_NQR_line_MHz": 1.69}, "O2": {"Vzz_1e21_V_per_m2": -11.7, "asymmetry": 0.86, "isotope": "17O", "quadrupole_coupling_size_MHz": 7.22, "highest_NQR_line_MHz": 1.96}, "N1": {"Vzz_1e21_V_per_m2": 7.27, "asymmetry": 0.43, "isotope": "14N", "quadrupole_coupling_size_MHz": 3.59, "highest_NQR_line_MHz": 3.08}, "N2": {"Vzz_1e21_V_per_m2": -8.29, "asymmetry": 0.31, "isotope": "14N", "quadrupole_coupling_size_MHz": 4.1, "highest_NQR_line_MHz": 3.39}, "N3": {"Vzz_1e21_V_per_m2": -0.76, "asymmetry": 0.07, "isotope": "14N", "quadrupole_coupling_size_MHz": 0.376, "highest_NQR_line_MHz": 0.289}, "N4": {"Vzz_1e21_V_per_m2": 2.37, "asymmetry": 0.8, "isotope": "14N", "quadrupole_coupling_size_MHz": 1.17, "highest_NQR_line_MHz": 1.11}, "H1": {"Vzz_1e21_V_per_m2": 2.89, "asymmetry": 0.04, "isotope": "2H", "quadrupole_coupling_size_MHz": 0.2, "highest_NQR_line_MHz": 0.152}, "H2": {"Vzz_1e21_V_per_m2": 2.76, "asymmetry": 0.07, "isotope": "2H", "quadrupole_coupling_size_MHz": 0.191, "highest_NQR_line_MHz": 0.146}, "H3": {"Vzz_1e21_V_per_m2": 2.85, "asymmetry": 0.07, "isotope": "2H", "quadrupole_coupling_size_MHz": 0.197, "highest_NQR_line_MHz": 0.151}, "H4": {"Vzz_1e21_V_per_m2": 2.83, "asymmetry": 0.04, "isotope": "2H", "quadrupole_coupling_size_MHz": 0.195, "highest_NQR_line_MHz": 0.149}, "H5": {"Vzz_1e21_V_per_m2": 2.88, "asymmetry": 0.07, "isotope": "2H", "quadrupole_coupling_size_MHz": 0.199, "highest_NQR_line_MHz": 0.153}, "H6": {"Vzz_1e21_V_per_m2": 2.75, "asymmetry": 0.08, "isotope": "2H", "quadrupole_coupling_size_MHz": 0.19, "highest_NQR_line_MHz": 0.146}, "H7": {"Vzz_1e21_V_per_m2": 2.85, "asymmetry": 0.05, "isotope": "2H", "quadrupole_coupling_size_MHz": 0.197, "highest_NQR_line_MHz": 0.15}, "H8": {"Vzz_1e21_V_per_m2": 2.85, "asymmetry": 0.04, "isotope": "2H", "quadrupole_coupling_size_MHz": 0.197, "highest_NQR_line_MHz": 0.15}}}, "ground_state": {"method": "r²SCAN+rVV10", "program": "dft", "energy_above_hull_meV_per_atom": 289, "magnetic_order": "ferromagnetic", "kind_of_order_is_decided_in_this_method": false}, "notes_on_the_results": {"notes": ["Among the atoms of Cu, Vzz lies along 2 different directions.", "By Löwdin's projections, Cu's d orbitals hold 9.32 electrons, and dxy + dx²−y² − (dxz + dyz)/2 − dz² is −0.56, with z along the axis of Vzz. These counts move charge from anions to cations, so they compare only between sites with like neighbours, and to about 0.03 electron. A positive imbalance makes Vzz more positive, but uneven p orbitals, which aren't counted, often outweigh it.", "Where the asymmetry is near 1, Vzz's sign and axis say little.", "The remaining notes are on the crystal's structure and ground state.", "Its volume ends 5% smaller than in the measured structure from which it began. The calculation leaves out thermal and zero-point expansion.", "The magnetic order is undecided, since the lowest states are too close to rank with confidence.", "The gap depends on the order: in r²SCAN+rVV10 and on the same k-points, another state, with opposed spins and no net moment, has a gap that is 0.09 eV wider."]}, "run_times": {"this_property": ["r²SCAN+rVV10 single point with electric field gradients (54 atoms, 72 k-points, spin-polarised): 94 s on 16 vCPUs (AMD EPYC).", "r²SCAN+rVV10 single point (54 atoms, 72 k-points, spin-polarised): 1.9 min on 16 vCPUs (AMD EPYC).", "Together these used 56 vCPU-minutes."]}}